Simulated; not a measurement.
{"formula": "Cs3AuS", "space_group": "Pnma", "property": "Bader charges", "method": {"name": "r²SCAN+rVV10, with Bader's analysis of the density", "program": "our DFT code", "known_error": "In our tests on over 100 crystals, our DFT code's and VASP's mean charges of an element differed by 0.01 e in the median, and by about 0.3 e at most, in perchlorates, where our DFT code's match a calculation with all the electrons."}, "notes": ["A Bader charge is not an oxidation state: in a salt it's usually smaller, and in an alloy it also counts how the atoms share the space.", "Our own script averages the atoms' charges, and gives any maximum of the density on a bond between two like atoms of a non-metal or metalloid to those atoms.", "The values leave out spin–orbit coupling.", "The remaining notes are on the crystal's structure and ground state.", "The gap in r²SCAN+rVV10 is typically 20 to 30% too narrow, by our tests."], "structure": {"cell": {"a": 8.674, "b": 5.271, "c": 18.425}, "sites": [["Cs", "4c", 0.0097, 0.25, 0.1007], ["Cs", "4c", 0.1506, 0.25, 0.7185], ["Cs", "4c", 0.3629, 0.25, 0.9517], ["Au", "4c", 0.1311, 0.25, 0.3025], ["S", "4c", 0.2695, 0.25, 0.5514]], "relaxed_in": "r²SCAN+rVV10", "starting_structure": "a calculated one from the Alexandria database"}, "values": {"mean_charges_e": {"Cs": 0.75, "Au": -0.8, "S": -1.45}, "mean_basin_volumes_Å3": {"Cs": 40.0, "Au": 47.3, "S": 42.9}}, "ground_state": {"method": "r²SCAN+rVV10", "program": "our DFT code", "energy_above_hull_meV_per_atom": 53, "magnetic_order": "none"}, "run_times": {"this_property": ["Our DFT code, r²SCAN+rVV10 single point with Bader charges (20 atoms, 48 k-points): 27 s on 16 vCPUs (Intel Xeon)."]}}